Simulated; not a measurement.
{"formula": "Ti6Sn5", "space_group": "P6_3/mmc", "property": "orbital make-up of the electronic states", "method": {"name": "r²SCAN, with Löwdin's projections of the states", "program": "our DFT code", "known_error": "In our tests on 61 crystals, our DFT code and VASP agreed within 0.05 eV on a centre and 1 point on a share nine times in ten, but another choice of orbitals often changes a share by 10 to 60% of itself, and typically moves a centre by 0.1 eV, or by 0.3 for an early metal's d and 0.7 for a metal's p."}, "notes": ["Our DFT code projects the states on free atoms' orbitals, made orthogonal by Löwdin's method, and our own script averages over energy, so counts and shares are approximate.", "A shell's centre is the mean energy of the middle 80% of its filled states, over all its element's atoms, and its marks are the means around their 10% and 90% points. Its count includes its share of the bonds, so a formally empty shell has one too.", "Energies are from the Fermi level, and states are counted down to −17 eV. A shell may have gaps between its marks, so its centre is a mean and needn't be a level. Weight in a distant band can pull a mark far out, and the centre too.", "Densities of states are of both spins, and are converged to about 5%, except beside narrow peaks and in dips. Those at the Fermi level are averaged over about 0.1 eV, so beside a steep edge they take in its tail.", "The rest of the states lies in shells that aren't named, such as most elements' outer s, or in no orbital, as between the atoms. Most metals' empty p shells aren't projected on, so their neighbours' counts and shares take in part of that weight.", "These states are calculated without spin–orbit coupling, which would split Sn 5p."], "caution": "The crystal's structure or ground state is in some doubt; see the notes after the results.", "structure": {"cell": {"a": 9.265, "c": 5.7}, "sites": [["Ti", "6g", 0.5, 0, 0], ["Ti", "6h", 0.1561, 0.3122, 0.25], ["Sn", "2a", 0, 0, 0], ["Sn", "2c", "1/3", "2/3", 0.25], ["Sn", "6h", 0.7954, 0.5908, 0.25]], "relaxed_in": "r²SCAN", "starting_structure": "a measured one from the Crystallography Open Database"}, "values": {"filled_shells": {"Ti 3d": {"electrons_per_atom": 3.0, "centre_eV": -1.39, "lower_mark_eV": -4.2, "upper_mark_eV": -0.2}, "Sn 5s": {"electrons_per_atom": 1.4, "centre_eV": -7.8, "lower_mark_eV": -9.9, "upper_mark_eV": -4.3}, "Sn 5p": {"electrons_per_atom": 3.0, "centre_eV": -2.98, "lower_mark_eV": -6.3, "upper_mark_eV": -1.1}}, "states_at_the_fermi_level_per_eV_per_atom": 0.65, "mean_states_per_eV_per_atom_in_ranges_from_the_fermi_level": {"−1.5 to 0 eV": 0.8, "−0.3 to 0 eV": 0.8, "0 to 0.3 eV": 0.58, "0 to 1.5 eV": 0.93}, "shares_at_the_fermi_level_percent": {"Ti 3d": 83, "Sn 5p": 12, "Sn 5s": 1, "the rest": 5}, "states_at_the_fermi_level_per_eV_per_atom_of_its_element": {"Ti 3d": 0.99, "Sn 5s": 0.008, "Sn 5p": 0.16}}, "ground_state": {"method": "r²SCAN", "program": "our DFT code", "energy_above_hull_meV_per_atom": 0, "magnetic_order": "antiferromagnetic", "kind_of_order_is_decided_in_this_method": false}, "notes_on_the_results": {"notes": ["Within 1.5 eV of the Fermi level the density of states, per eV and atom and averaged over about 0.1 eV, is highest (1.69) at the upper end of that range. Within 1.5 eV of the Fermi level it is lowest (0.50) at −1.35 eV.", "The remaining notes are on the crystal's structure and ground state.", "Learned potentials relaxed some other structures of this formula and put them higher, and DFT didn't calculate them, so one may still be lower.", "The magnetic order is undecided, since the lowest states are too close to rank with confidence. DFT often gives a metal weak moments that the real one lacks, so this one's may not be real."]}, "run_times": {"this_property": ["Our DFT code, r²SCAN single point with density of states (44 atoms, 72 k-points, 336-point k-mesh for the density of states, spin-polarised): 13 min on 16 vCPUs (AMD EPYC)."]}}